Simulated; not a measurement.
{"series": "O on N's site in different crystals, at a charge of +1, as a scatterer of heat", "what_changes": "the host, in order of its own conductivity", "about": "These values are gathered from the members' own records, and the series may have further members that aren't given here. A pair of members is compared in the methods that have both. The methods disagree on it if two put it in opposite orders, each by more than any stated margin, and it's otherwise too close to tell if one is within that margin. Signs are counted likewise. A percentage is null where the mean size is within the margin. Agreement between methods doesn't show that they're right.", "quantities": [{"quantity": "the thermal resistivity that 1e20 defects per cm³ add at 300 K, in m K/kW", "methods_and_checks": ["Each value is from VASP's force constants in that method, our T-matrix for one defect, and phono3py's Boltzmann equation, with our own sum over the three lowest branches. HSE06 and PBEsol take part of their force constants from r²SCAN, so the three aren't independent. Scattering by free carriers is left out, and for dopants that give them the measured added resistivity is typically four times r²SCAN's. For other impurities r²SCAN's is typically off by a factor of 1.6, either way. Both missed our pass mark of 1.5. Defects nearly always lower the conductivity, so the tally of signs says little here."], "members": [{"member": "InN", "r²SCAN": 1.87, "HSE06": 1.98, "PBEsol": 1.91}, {"member": "β-Si3N4", "note": "It's at 2c (0.3333, 0.6667, 0.25). Our conductivity of pure β-Si3N4 is 1.5 to 2 times the measured one.", "r²SCAN": 0.457, "HSE06": 0.459, "PBEsol": 0.529}, {"member": "GaN", "r²SCAN": 0.957, "HSE06": 0.998, "PBEsol": 1.02}, {"member": "AlN", "r²SCAN": 0.463, "HSE06": 0.476, "PBEsol": 0.499}, {"member": "cubic BN", "r²SCAN": 0.366, "HSE06": 0.286, "PBEsol": 0.28}], "agreement": {"all methods": {"on_each_member's_sign": {"agree": 5, "disagree": 0}, "on_each_pair's_order": {"agree": 9, "disagree": 1}}, "HSE06 against r²SCAN": {"on_each_member's_sign": {"agree": 5, "disagree": 0}, "on_each_pair's_order": {"agree": 10, "disagree": 0}, "mean_difference": 0.0172, "mean_absolute_difference_as_percent_of_the_mean_size": 6.0, "mean_absolute_difference_in_changes_between_members_as_percent_of_their_mean_size": 11.9}, "PBEsol against r²SCAN": {"on_each_member's_sign": {"agree": 5, "disagree": 0}, "on_each_pair's_order": {"agree": 9, "disagree": 1}, "mean_difference": 0.025, "mean_absolute_difference_as_percent_of_the_mean_size": 7.2, "mean_absolute_difference_in_changes_between_members_as_percent_of_their_mean_size": 9.8}}}, {"quantity": "the fall in the conductivity, as a mean over directions, at 300 K with 1e20 defects per cm³, in per cent", "methods_and_checks": ["Each value is from VASP's force constants in that method, our T-matrix for one defect, and phono3py's Boltzmann equation, with our own sum over the three lowest branches. HSE06 and PBEsol take part of their force constants from r²SCAN, so the three aren't independent. Scattering by free carriers is left out, and for dopants that give them the measured added resistivity is typically four times r²SCAN's. For other impurities r²SCAN's is typically off by a factor of 1.6, either way. Both missed our pass mark of 1.5. Defects nearly always lower the conductivity, so the tally of signs says little here."], "members": [{"member": "InN", "r²SCAN": 17.6, "HSE06": 20.2, "PBEsol": 17.2}, {"member": "β-Si3N4", "note": "It's at 2c (0.3333, 0.6667, 0.25). Our conductivity of pure β-Si3N4 is 1.5 to 2 times the measured one.", "r²SCAN": 8.7, "HSE06": 8.7, "PBEsol": 8.0}, {"member": "GaN", "r²SCAN": 18.4, "HSE06": 19.0, "PBEsol": 18.3}, {"member": "AlN", "r²SCAN": 13.6, "HSE06": 13.7, "PBEsol": 13.3}, {"member": "cubic BN", "r²SCAN": 22.4, "HSE06": 20.1, "PBEsol": 19.1}], "agreement": {"margin": 1.0, "all methods": {"on_each_member's_sign": {"agree": 5, "disagree": 0}, "on_each_pair's_order": {"agree": 7, "disagree": 1, "too_close_to_tell": 2}}, "HSE06 against r²SCAN": {"on_each_member's_sign": {"agree": 5, "disagree": 0}, "on_each_pair's_order": {"agree": 8, "disagree": 0, "too_close_to_tell": 2}, "mean_difference": 0.2, "mean_absolute_difference_as_percent_of_the_mean_size": 6.9, "mean_absolute_difference_in_changes_between_members_as_percent_of_their_mean_size": 32.3}, "PBEsol against r²SCAN": {"on_each_member's_sign": {"agree": 5, "disagree": 0}, "on_each_pair's_order": {"agree": 8, "disagree": 0, "too_close_to_tell": 2}, "mean_difference": -0.96, "mean_absolute_difference_as_percent_of_the_mean_size": 5.9, "mean_absolute_difference_in_changes_between_members_as_percent_of_their_mean_size": 21.1}}}, {"quantity": "the guest's mean stiffness against being moved alone, as a change in per cent from that of the atom that it replaces", "methods_and_checks": ["Each value is from VASP's force constants in that method, our T-matrix for one defect, and phono3py's Boltzmann equation, with our own sum over the three lowest branches. HSE06 and PBEsol take part of their force constants from r²SCAN, so the three aren't independent. Scattering by free carriers is left out, and for dopants that give them the measured added resistivity is typically four times r²SCAN's. For other impurities r²SCAN's is typically off by a factor of 1.6, either way. Both missed our pass mark of 1.5."], "members": [{"member": "InN", "r²SCAN": -39.0, "HSE06": -40.0, "PBEsol": -39.0}, {"member": "β-Si3N4", "note": "It's at 2c (0.3333, 0.6667, 0.25). Our conductivity of pure β-Si3N4 is 1.5 to 2 times the measured one.", "r²SCAN": -39.0, "HSE06": -39.0, "PBEsol": -40.0}, {"member": "GaN", "r²SCAN": -43.0, "HSE06": -43.0, "PBEsol": -43.0}, {"member": "AlN", "r²SCAN": -41.0, "HSE06": -41.0, "PBEsol": -41.0}, {"member": "cubic BN", "r²SCAN": -41.0, "HSE06": -40.0, "PBEsol": -40.0}], "agreement": {"margin": 2.0, "all methods": {"on_each_member's_sign": {"agree": 5, "disagree": 0}, "on_each_pair's_order": {"agree": 2, "disagree": 0, "too_close_to_tell": 8}}, "HSE06 against r²SCAN": {"on_each_member's_sign": {"agree": 5, "disagree": 0}, "on_each_pair's_order": {"agree": 2, "disagree": 0, "too_close_to_tell": 8}, "mean_difference": 0.0, "mean_absolute_difference_as_percent_of_the_mean_size": 1.0, "mean_absolute_difference_in_changes_between_members_as_percent_of_their_mean_size": null}, "PBEsol against r²SCAN": {"on_each_member's_sign": {"agree": 5, "disagree": 0}, "on_each_pair's_order": {"agree": 2, "disagree": 0, "too_close_to_tell": 8}, "mean_difference": 0.0, "mean_absolute_difference_as_percent_of_the_mean_size": 1.0, "mean_absolute_difference_in_changes_between_members_as_percent_of_their_mean_size": null}}}]}